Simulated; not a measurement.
{"formula": "Sr2CdIrO6", "space_group": "P2_1/c", "property": "magnetic ordering temperature, exchange couplings and magnons", "method": {"name": "r²SCAN fit to collinear orders' energies, with a classical Monte Carlo", "program": "The DFT code and UppASD 6.0.2", "known_error": "On insulators in our tests, it came within a quarter of the measured ordering temperature for 8 of 17, and was mostly too high."}, "notes": ["These values belong to the calculated collinear order, which may well not be the real one, and another order would have others.", "The couplings are from the energies of collinear orders, with the relaxed crystal held. 17 runs were made, in cells of up to 40 atoms. The k-meshes have 32 to 72 points.", "The Curie–Weiss temperature is much rougher than an ordering temperature, and can have the wrong sign where couplings compete.", "A coupling's neighbours are the number of such pairs that an atom of its first site has, on average.", "With the same couplings, quantum spins S would have mean-field and Curie–Weiss temperatures (S + 1)/S times as large as these classical ones.", "The values leave out spin–orbit coupling.", "The remaining notes are on the crystal's structure and ground state.", "With spin–orbit coupling a gap in r²SCAN is usually too narrow, so it needn't be nearer the real one than the gap without.", "The magnetic orders were compared without spin–orbit coupling, which is strong on Ir, and can change which is lowest.", "r²SCAN can choose the wrong magnetic order, or give one to a crystal that really has none."], "caution": "Some of these results are doubtful; see the notes after them.", "structure": {"cell": {"a": 5.716, "b": 5.85, "c": 9.915, "beta": 125.07}, "sites": [["Sr", "4e", 0.2598, 0.0474, 0.7493], ["Cd", "2a", 0, 0, 0], ["Ir", "2d", 0.5, 0, 0.5], ["O", "4e", 0.1875, 0.0257, 0.2702], ["O", "4e", 0.2668, 0.6874, 0.0399], ["O", "4e", 0.3638, 0.2289, 0.0469]], "relaxed_in": "r²SCAN", "starting_structure": "a calculated one from the Alexandria database"}, "values": {"neel_temperature_K": null, "mean_field_temperature_K": null, "curie_weiss_temperature_K": -101, "model_keeps_the_order": null, "magnon_bandwidth_meV": null, "mean_spins_with_what_they_induce_μB": {"Ir": 3.0}, "chief_couplings": [{"pair": "Ir–Ir", "distance_Å": 5.72, "neighbours": 2, "spins": "opposed", "J_meV": -1.13}, {"pair": "Ir–Ir", "distance_Å": 5.76, "neighbours": 4, "spins": "half opposed", "J_meV": -2.08}, {"pair": "Ir–Ir", "distance_Å": 5.76, "neighbours": 4, "spins": "half opposed", "J_meV": -1.94}, {"pair": "Ir–Ir", "distance_Å": 5.85, "neighbours": 2, "spins": "opposed", "J_meV": -3.61}, {"pair": "Ir–Ir", "distance_Å": 8.18, "neighbours": 2, "spins": "parallel", "J_meV": -0.25}]}, "ground_state": {"method": "r²SCAN", "program": "dft", "energy_above_hull_meV_per_atom": 0, "magnetic_order": "antiferromagnetic"}, "notes_on_the_results": {"notes": ["They are fitted to E = −Σ J e·e over pairs of unit vectors, so a positive J favours parallel spins. There are 6 couplings, out to 8.2 Å, which take in those of longer bonds. Of the couplings, 1 is too small to tell from none, and taken as none. The fit has no separate term for one bond within that reach, at 8.18 Å, so its coupling is either missing or taken in by others. The fit misses the energies by 0.26 meV per spin, where those energies span 18 meV per spin. So large a misfit could hide weak couplings that matter, so the results are rough.", "All of one atom's couplings add up to: Ir +8.97 meV. In such a sum each counts as positive where it favours this order. In the model, parallel spins lie 18 meV per spin above this order, with the structure held.", "Cooled in UppASD, the model ends in a spiral or canted state, 0.33 meV per spin below this order. That gain is 6.9% of the cooled state's energy. In that state the Ir–Ir pairs at 5.72 Å that are opposed in this order have a mean cosine of +1.00, and the Ir–Ir pairs at 5.76 Å that are parallel in this order have a mean cosine of −0.50. The gain is under twice what the fit misses its own energies by, so it doesn't show which state is really lower.", "In a classical Monte Carlo (UppASD) the cooled state orders at 13 K, against 37 K in mean field. Since that state isn't the collinear order that was calculated, neither of its temperatures is given as a value. In one direction its order has next to no stiffness, since its layers or chains are hardly coupled or since couplings cancel, and a lone layer or chain of such spins never quite orders. So the Monte Carlo's figure is only an estimate: the temperature at which the order spreads across the finite sample that was simulated, or across one of its layers. Whether and where the real crystal orders would depend on its anisotropy and on quantum fluctuations, which are left out.", "The remaining notes are on the crystal's structure and ground state.", "The ground state's band edges weren't searched for again with spin–orbit coupling, so its gap with that may be too wide.", "Without a U, the gap in r²SCAN of a compound with moments on an open d shell can be several times too narrow."]}, "run_times": {"this_property": ["r²SCAN single point, 17 runs (spin-polarised): from 7 s (20 atoms, 72 k-points) to 39 s (40 atoms, 32 k-points) on 16 vCPUs, summing to 6.0 min.", "UppASD, classical Heisenberg Monte Carlo temperature scan with the model's ground state (4 spins and 28 couplings per cell, supercells of some thousands of spins): 47 s on 16 vCPUs (AMD EPYC).", "Together these used 1.8 vCPU-hours."]}}